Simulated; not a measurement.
{"material": "Pm-3m YPt₃(111) on P6/mmm YCu₅(0001)", "family": "joints between two conductors", "design": {"substrate": "YCu5", "film": "YPt3", "fit": 1}, "method": "One abrupt interface between two stoichiometric slabs in vacuum, at 0 K, with the film strained to the substrate. Indices are on the axes of each space group's standard setting. Each crystal was relaxed beforehand in r²SCAN+rVV10 in VASP. The learned potential PET-MAD ranked its faces and endings, and with D3 chose the arrangement, and but for magnetic metals and some other magnets set the film's thinning and inner displacements and each slab's far face, which DFT holds as they are. r²SCAN+rVV10 in our DFT code (PAW, 480 eV, dipole correction) relaxed up to 6 Å on each side of the interface, and the same atoms of each slab alone, for up to three pairs of endings. The values are those of the pair with the highest work of separation less the cost of its two cuts, which is the potential's less what the bare slabs gain in DFT.", "check_against_measurements": {"summary": "The works were compared with published values for 30 pairs. The 6 pairs of solid elements, whose values rest on estimated surface energies, were 0.27 J/m² off (root mean square), but the 24 of a metal on a carbide, nitride or boride, mostly measured as liquid drops and then raised by 28% (the median by which the solid metals' calculated surface energies exceed their liquids' measured surface tensions), were 1.3 J/m² too high on average, and their differences hardly beat predicting none (1.15 against 1.26 J/m²). The work functions of 41 faces, nearly all of elements, were 0.31 eV off, and 0.11 eV too low on average. Works between other compounds, and the distance, are unchecked. About a fifth of the library was added after this comparison: most of its magnets, ordered alloys and semimetals, every crystal of over 24 atoms, and those with Pr, Nd or a noble gas.", "properties": {"work of separation": {"bar": "missed, with an error in a change of 1.18 J/m², against a bar of 0.45 and 1.44 for predicting no change", "least_change_taken_as_resolved": "1.45 J/m²"}, "contact potential": {"bar": "missed, with an error in a change of 0.41 eV, against a bar of 0.30 and 0.82 for predicting no change", "least_change_taken_as_resolved": "0.45 eV"}}}, "warnings": ["Nothing tests how far the two crystals would react in time, or whether this interface could be grown. Other faces, endings or oxygen contents can give very different values."], "substrate": {"formula": "YCu5", "space_group": "P6/mmm", "lattice_lengths_A": [4.995, 4.995, 4.01], "face": "(0001)", "cells_in_the_ending": 1, "outer_planes_before_relaxing": "YCu₂, Cu₃ at 2.0 Å", "on_the_relaxed_bare_face": "each element's outermost atom lies at a depth of 0.0 Å for Cu and 0.1 Å for Y", "bare_work_function_eV": 4.12}, "film": {"formula": "YPt3", "space_group": "Pm-3m", "lattice_lengths_A": [4.088, 4.088, 4.088], "face": "(111)", "cells_in_the_ending": 1, "outer_planes_before_relaxing": "YPt₃, YPt₃ at 2.4 Å", "on_the_relaxed_bare_face": "each element's outermost atom lies at a depth of 0.0 Å for Y and 0.2 Å for Pt", "note": "The lattice lengths are the unstrained crystal's, and the bare levels the strained film's.", "bare_work_function_eV": 4.39}, "fit": "3 cells of YPt₃(111) on 4 of YCu₅(0001), with [11-2] along [11-20], in 86.4 Å² and 132 atoms; the film is strained by −0.2% and −0.2% in the plane and +0.3% along its normal", "values": {"work_of_separation_J_per_m2": 3.71, "shortest_distance_across_A": 2.61, "contact_potential_eV": 0.26}, "standard_errors": {"work_of_separation_J_per_m2": 0.03, "contact_potential_eV": 0.25, "shortest_distance_across_A": 0.01}, "definitions": {"work_of_separation_J_per_m2": "The energy to part the interface into two relaxed slabs, with the film still strained.", "shortest_distance_across_A": "The shortest distance between an atom of the substrate and one of the film.", "contact_potential_eV": "The film's work function less the substrate's, on the bare faces that join.", "standard_errors": "Rough allowances for tied endings, a field in a slab, charge in r²SCAN's bands or a semimetal's gap on the k-mesh. They aren't statistical, and leave out the method's own error."}, "search": ["the learned potential PET-MAD, with D3's dispersion, relaxed 32 placings of 2 pairs of endings, and has a work of separation of 3.95 J/m² for this one", "YCu₅ ends, before relaxing and in one cell of its face, in YCu₂, Cu₃ at 2.0 Å", "YPt₃ ends, before relaxing and in one cell of its face, in YPt₃, YPt₃ at 2.4 Å"], "other_endings": ["in the same DFT with YCu₅ ending in Cu₃, YCu₂ at 2.0 Å, which ranks 0.06 J/m² behind: contact potential −0.23 eV and work of separation 3.66 J/m², with a bare work function of 4.62 eV for YCu₅ and Pt–Cu nearest across (its joined cell's furthest atom, of Pt, moved 0.89 Å)", "another pair of endings ties with the first, in this ranking or in the potential's alone, so its values could have come first"], "bonding": "shortest distance across 2.61 Å (Pt–Cu, the film's atom first); contacts within 1.17 times their covalent radii and 0.7 Å of both atoms' shortest: Pt–Cu 20.8 per nm² at 2.61–2.70 Å, Pt–Y 10.4 per nm² at 2.87–2.97 Å, Y–Cu 6.9 per nm² at 2.90–2.91 Å, Y–Y 3.5 per nm² at 3.32 Å", "structure": {"cell_A": [[9.99, 0.0, 0.0], [-4.995, 8.651, 0.0], [0.0, 0.0, 35.84]], "symbols": "Cu Cu Cu Y Cu Cu Cu Cu Cu Y Cu Cu Cu Cu Cu Y Cu Cu Cu Cu Cu Y Cu Cu Cu Cu Cu Y Cu Cu Cu Cu Cu Y Cu Cu Cu Cu Cu Y Cu Cu Cu Cu Cu Y Cu Cu Cu Cu Cu Y Cu Cu Cu Cu Cu Y Cu Cu Cu Cu Cu Y Cu Cu Cu Cu Cu Y Cu Cu Y Pt Pt Pt Y Pt Pt Pt Y Pt Pt Pt Y Pt Pt Pt Y Pt Pt Pt Y Pt Pt Pt Y Pt Pt Pt Y Pt Pt Pt Y Pt Pt Pt Y Pt Pt Pt Y Pt Pt Pt Y Pt Pt Pt Y Pt Pt Pt Y Pt Pt Pt Y Pt Pt Pt", "substrate_atoms": 72, "positions_from_the_learned_potential_A": [[3.74, 2.16, 7.01], [-0.0, 4.33, 7.01], [1.24, 2.16, 7.01], [4.99, 8.65, 8.88], [0.0, 2.88, 8.95], [2.5, 1.44, 8.95], [3.75, 2.16, 10.94], [-0.0, 4.33, 10.94], [1.25, 2.16, 10.94], [0.02, 0.03, 12.79], [-0.02, 2.91, 12.94], [2.53, 1.44, 12.94], [3.74, 2.17, 14.97], [0.02, 4.32, 14.97], [1.26, 2.18, 14.9], [0.04, 0.07, 16.56], [0.0, 2.88, 16.97], [2.5, 1.44, 16.98], [1.25, 6.49, 7.01], [2.49, 0.0, 7.01], [-1.25, 6.49, 7.01], [7.49, 4.33, 8.88], [-2.5, 7.21, 8.95], [-0.0, 5.77, 8.95], [1.25, 6.49, 10.94], [-2.5, 8.65, 10.94], [-1.25, 6.49, 10.94], [7.46, 4.32, 12.8], [-2.5, 7.21, 12.94], [-0.03, 5.74, 12.94], [1.26, 6.47, 14.9], [-2.48, 8.65, 14.93], [-1.26, 6.47, 14.93], [7.42, 4.32, 16.56], [-2.5, 7.21, 17.06], [0.0, 5.77, 16.98], [8.74, 2.16, 7.01], [4.99, 4.33, 7.01], [6.24, 2.16, 7.01], [-0.0, 8.65, 8.88], [5.0, 2.88, 8.95], [7.49, 1.44, 8.95], [8.74, 2.16, 10.94], [4.99, 4.33, 10.94], [6.24, 2.16, 10.94], [0.01, 8.63, 12.79], [4.98, 2.85, 12.94], [7.49, 1.44, 12.94], [8.73, 2.17, 14.93], [4.98, 4.32, 14.9], [6.24, 2.14, 14.93], [0.04, 8.58, 16.55], [5.0, 2.88, 16.98], [7.5, 1.44, 17.06], [6.24, 6.49, 7.01], [7.49, 0.0, 7.01], [3.74, 6.49, 7.01], [2.5, 4.33, 8.88], [2.5, 7.21, 8.95], [4.99, 5.77, 8.95], [6.24, 6.49, 10.94], [2.49, 8.65, 10.94], [3.75, 6.49, 10.94], [2.49, 4.33, 12.85], [2.53, 7.22, 12.94], [4.98, 5.8, 12.94], [-3.75, 6.51, 14.93], [7.51, 0.0, 14.93], [3.74, 6.47, 14.96], [2.5, 4.33, 16.87], [2.5, 7.21, 16.98], [5.01, 5.77, 16.98], [7.5, 1.44, 28.83], [5.0, 5.78, 28.59], [5.0, 2.87, 28.6], [-2.47, 4.32, 28.6], [-0.82, 4.32, 26.28], [6.68, 2.86, 26.29], [-3.31, 5.78, 26.29], [9.14, 1.44, 26.29], [5.84, 4.32, 23.93], [3.34, 8.65, 23.93], [-1.66, 2.88, 23.93], [5.84, 1.44, 23.93], [7.5, 1.44, 21.51], [5.0, 5.75, 21.61], [5.0, 2.89, 21.61], [7.49, 4.32, 21.57], [-0.78, 4.32, 19.37], [6.69, 2.92, 19.06], [-3.3, 5.73, 19.06], [-0.81, 1.4, 19.05], [2.51, 4.32, 28.83], [5.0, 0.01, 28.59], [0.0, 5.75, 28.6], [2.52, 7.21, 28.6], [4.17, 7.21, 26.28], [1.69, 5.75, 26.29], [6.68, 0.02, 26.29], [4.15, 4.32, 26.29], [0.84, 7.2, 23.93], [3.34, 2.88, 23.93], [3.34, 5.76, 23.93], [0.84, 4.32, 23.93], [2.51, 4.32, 21.49], [0.02, 8.64, 21.57], [0.02, 5.77, 21.61], [2.5, 7.2, 21.61], [4.14, 7.16, 19.37], [1.6, 5.89, 19.12], [6.62, 0.0, 19.06], [4.31, 4.32, 19.12], [-2.49, 7.21, 28.83], [0.0, 2.9, 28.59], [5.0, 8.64, 28.6], [2.52, 1.44, 28.6], [4.17, 1.44, 26.28], [-3.31, 8.63, 26.29], [1.68, 2.9, 26.29], [-0.85, 7.21, 26.29], [0.84, 1.44, 23.93], [-1.66, 5.76, 23.93], [-1.66, 8.65, 23.93], [-4.15, 7.2, 23.93], [-2.49, 7.21, 21.51], [0.02, 2.87, 21.61], [0.01, 0.01, 21.57], [2.5, 1.44, 21.61], [4.14, 1.48, 19.37], [-3.37, 8.65, 19.06], [1.6, 2.76, 19.12], [-0.81, 7.25, 19.06]], "relaxed_positions_A": [[3.74, 2.16, 7.01], [-0.0, 4.33, 7.01], [1.24, 2.16, 7.01], [4.99, 8.65, 8.88], [0.0, 2.88, 8.95], [2.5, 1.44, 8.95], [3.75, 2.16, 10.94], [-0.0, 4.33, 10.94], [1.25, 2.16, 10.94], [0.02, 0.03, 12.83], [-0.02, 2.91, 12.95], [2.53, 1.44, 12.95], [3.75, 2.17, 14.98], [0.01, 4.33, 14.98], [1.25, 2.16, 14.92], [0.04, 0.06, 16.61], [0.0, 2.9, 17.0], [2.51, 1.45, 17.0], [1.25, 6.49, 7.01], [2.49, 0.0, 7.01], [-1.25, 6.49, 7.01], [7.49, 4.33, 8.88], [-2.5, 7.21, 8.95], [-0.0, 5.77, 8.95], [1.25, 6.49, 10.94], [-2.5, 8.65, 10.94], [-1.25, 6.49, 10.94], [7.46, 4.32, 12.83], [-2.5, 7.2, 12.96], [-0.02, 5.74, 12.95], [1.26, 6.49, 14.91], [-2.48, 8.65, 14.95], [-1.26, 6.48, 14.96], [7.42, 4.33, 16.61], [-2.49, 7.21, 17.09], [0.0, 5.76, 17.0], [8.74, 2.16, 7.01], [4.99, 4.33, 7.01], [6.24, 2.16, 7.01], [-0.0, 8.65, 8.88], [5.0, 2.88, 8.95], [7.49, 1.44, 8.95], [8.74, 2.16, 10.94], [4.99, 4.33, 10.94], [6.24, 2.16, 10.94], [0.01, 8.62, 12.83], [4.98, 2.85, 12.95], [7.49, 1.44, 12.96], [8.73, 2.17, 14.95], [4.99, 4.33, 14.91], [6.24, 2.15, 14.96], [0.05, 8.59, 16.61], [4.99, 2.88, 17.0], [7.5, 1.45, 17.09], [6.24, 6.49, 7.01], [7.49, 0.0, 7.01], [3.74, 6.49, 7.01], [2.5, 4.33, 8.88], [2.5, 7.21, 8.95], [4.99, 5.77, 8.95], [6.24, 6.49, 10.94], [2.49, 8.65, 10.94], [3.75, 6.49, 10.94], [2.5, 4.33, 12.89], [2.53, 7.22, 12.95], [4.99, 5.8, 12.95], [-3.75, 6.5, 14.96], [7.51, 0.0, 14.96], [3.75, 6.48, 14.98], [2.5, 4.33, 16.88], [2.5, 7.2, 17.0], [4.99, 5.76, 17.0], [7.5, 1.44, 28.86], [5.0, 5.78, 28.62], [4.99, 2.87, 28.62], [-2.48, 4.33, 28.62], [-0.83, 4.32, 26.3], [6.68, 2.86, 26.31], [-3.31, 5.78, 26.31], [9.14, 1.44, 26.31], [5.83, 4.32, 23.96], [3.34, 8.65, 23.96], [-1.66, 2.88, 23.96], [5.83, 1.44, 23.96], [7.5, 1.44, 21.54], [5.0, 5.75, 21.62], [5.01, 2.89, 21.62], [7.48, 4.32, 21.59], [-0.78, 4.33, 19.4], [6.68, 2.91, 19.11], [-3.3, 5.74, 19.1], [-0.81, 1.41, 19.09], [2.5, 4.33, 28.86], [5.0, 0.01, 28.62], [0.0, 5.76, 28.62], [2.52, 7.21, 28.62], [4.17, 7.21, 26.3], [1.68, 5.75, 26.31], [6.68, 0.02, 26.31], [4.15, 4.33, 26.31], [0.84, 7.21, 23.96], [3.34, 2.88, 23.96], [3.34, 5.76, 23.96], [0.84, 4.32, 23.96], [2.5, 4.32, 21.51], [0.02, 8.63, 21.59], [0.01, 5.78, 21.62], [2.48, 7.2, 21.62], [4.14, 7.16, 19.4], [1.6, 5.88, 19.13], [6.63, 0.0, 19.1], [4.3, 4.32, 19.13], [-2.49, 7.21, 28.86], [0.0, 2.9, 28.62], [4.99, 8.64, 28.62], [2.52, 1.44, 28.62], [4.17, 1.44, 26.3], [-3.31, 8.63, 26.31], [1.68, 2.9, 26.31], [-0.85, 7.21, 26.31], [0.84, 1.44, 23.96], [-1.66, 5.76, 23.96], [-1.66, 8.65, 23.96], [-4.16, 7.21, 23.96], [-2.49, 7.21, 21.54], [0.02, 2.86, 21.62], [0.01, 0.01, 21.59], [2.48, 1.44, 21.62], [4.15, 1.48, 19.4], [-3.36, 8.65, 19.09], [1.6, 2.77, 19.12], [-0.81, 7.24, 19.1]], "largest_force_eV_per_A": 0.022}, "run_times": ["structure search with the learned potential PET-MAD and D3 (132 atoms): 166 s on 16 vCPUs (Intel Xeon).", "r²SCAN+rVV10 relaxation of a slab in our DFT code, 5 runs (60 to 132 atoms): 42 to 429 s each on 16 vCPUs (AMD EPYC, Intel Xeon).", "r²SCAN+rVV10 single point of a slab in our DFT code, 5 runs (60 to 132 atoms): 53 to 413 s each on 16 vCPUs (AMD EPYC, Intel Xeon)."]}